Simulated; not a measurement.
{"formula": "Cs2CaEuSb2", "space_group": "P-4m2", "property": "electric field gradients and quadrupole couplings", "method": {"name": "r²SCAN+rVV10", "program": "dft", "known_error": "In our tests on 74 crystals, none a known magnet or with a U, 83 quadrupole couplings lay typically 10% from the measured ones, but small ones can be far off, and in four salts with nearly degenerate d orbitals Fe's Mössbauer splittings were mostly 1.6 to 3 times too large."}, "notes": ["The gradients are for atoms at rest. Vzz is the tensor's principal value of largest size. A coupling is the size of eQVzz/h, for the isotope's tabulated quadrupole moment Q (Stone, IAEA, INDC(NDS)-0833, 2021).", "Spin–orbit coupling is left out, which can move the gradients at and beside Eu and Sb. In our tests it moved some heavy elements' by next to nothing, and Bi's in Bi₂Se₃ by over half.", "We haven't compared a gradient at Eu with measurement, so the known error doesn't cover it.", "The gradients are those of the magnetic state, whose order, uneven filling of the orbitals or slight distortion can give a site a gradient or an asymmetry that the structure's symmetry forbids. Where it makes a site's atoms differ, the largest is given. An NQR line leaves out the hyperfine field of that order, which would split it.", "The remaining notes are on the crystal's structure and ground state.", "r²SCAN can make the volume of a compound of divalent Eu 5% too small.", "r²SCAN puts europium's filled 4f states too high, so the real gap may be much wider than r²SCAN's.", "With spin–orbit coupling a gap in r²SCAN+rVV10 is usually too narrow, so it needn't be nearer the real one than the gap without.", "r²SCAN+rVV10 can choose the wrong magnetic order, or give one to a crystal that really has none."], "values": {"sites": {"Cs": {"Vzz_1e21_V_per_m2": 0.58, "asymmetry": 0.66, "isotope": "133Cs", "quadrupole_coupling_size_MHz": 0.048, "highest_NQR_line_MHz": 0.01}, "Ca": {"Vzz_1e21_V_per_m2": 1.72, "asymmetry": 0.0, "isotope": "43Ca", "quadrupole_coupling_size_MHz": 1.7, "highest_NQR_line_MHz": 0.364}, "Eu": {"Vzz_1e21_V_per_m2": 7.09, "asymmetry": 0.0, "isotope": "151Eu", "quadrupole_coupling_size_MHz": 155, "highest_NQR_line_MHz": 46.5}, "Sb": {"Vzz_1e21_V_per_m2": -6.42, "asymmetry": 0.23, "Vzz_axis": "at right angles to c", "isotope": "121Sb", "quadrupole_coupling_size_MHz": 84.3, "highest_NQR_line_MHz": 25.0}}}, "structure": {"cell": {"a": 5.485, "c": 8.763}, "sites": [["Cs", "2g", 0, 0.5, 0.367], ["Ca", "1a", 0, 0, 0], ["Eu", "1b", 0.5, 0.5, 0], ["Sb", "2g", 0, 0.5, 0.8092]], "relaxed_in": "r²SCAN+rVV10", "starting_structure": "a calculated one from the Open Quantum Materials Database"}, "ground_state": {"method": "r²SCAN+rVV10", "program": "dft", "energy_above_hull_meV_per_atom": 2, "magnetic_order": "antiferromagnetic"}, "notes_on_the_results": {"notes": ["By Löwdin's projections, Sb's p orbital along the axis of Vzz holds 1.38 electrons, and the two across it 1.36 each on average. These counts move charge from anions to cations, so they compare only between sites with like neighbours, and to about 0.03 electron. In our tests an imbalance of under 0.2 electron followed the gradient poorly."]}, "run_times": {"this_property": ["r²SCAN+rVV10 single point with electric field gradients (12 atoms, 96 k-points, spin-polarised): 18 s on 16 vCPUs (AMD EPYC).", "r²SCAN+rVV10 single point (12 atoms, 96 k-points, spin-polarised): 18 s on 16 vCPUs (AMD EPYC).", "Together these used 9.6 vCPU-minutes."]}}